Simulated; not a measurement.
{"formula": "AgMgPt2O6", "space_group": "Cmmm", "property": "lattice thermal conductivity", "of": {"temperature_K": 300}, "method": {"name": "the phonons' Boltzmann equation with three-phonon, four-phonon and isotope scattering but none by spins, and wave-like tunnelling between branches, on forces from r²SCAN", "program": "The DFT code, phono3py 4.13 and FourPhonon 1.3, with our own scripts for the force constants", "known_error": "In our test of r²SCAN near 300 K on 44 crystals that are bonded in three dimensions, it lay typically 13% above single crystals' measured values and 50% above polycrystals', and one in ten was off by a factor of 2. None of those was a metal or a magnet, or held hydrogen."}, "notes": ["The conductivity is a mean over directions, for the perfect lattice as it is at 0 K, whether or not that survives to this temperature.", "The force constants were fitted to the forces in 64 randomly displaced supercells, with Born charges found by perturbation theory with PBEsol+U, on the crystal as relaxed in that, with a U of 5 eV on Ag.", "The forces are those of the antiferromagnetic state that was calculated, at 0 K. Heat that the spins carry is left out, and so is their scattering of phonons. That scattering would lower the lattice's part, above all where the spins are disordered. In our test at 300 K, MnF₂, MnO and MnTe, and NiO and Fe₂O₃ with a U, came out at 0.7 to 1.4 times their measured conductivities, but Cr₂O₃ at 3.4 times.", "The strongest bonds set the cubic forces' share, which says little of a loosely held atom.", "The carriers' medians are weighted by the heat that each mode carries, and that of the free path needn't be the product of the other two. These medians follow whichever modes still carry the heat, so more scattering can raise them.", "The carriers' speed along a direction is only its part that way, and the figures that name no direction are of the mean.", "Branches are counted from the lowest at each wavevector.", "The phonons' mesh has 910 wavevectors, and a listed mode's share of the heat is that of all its equivalent wavevectors together. The modes nearest Γ also stand for the longer waves that the mesh misses, so their shares, and those of the lowest frequencies, depend on the mesh.", "Tunnelling between branches is in the conductivity, and is left out of the shares of the heat and of the medians.", "The grains' walls are taken to scatter every phonon. The values by axis within one grain include tunnelling.", "The crystal is taken as perfectly ordered, and any mixing of its elements on one kind of site, as in a solid solution, would usually lower the conductivity, and greatly if their masses differ widely.", "An element's sites are numbered in the order in which the structure lists them.", "The heat capacity and the diffusivity too are the vibrations' alone.", "Wavevectors q are in the reciprocal axes of the conventional cell. After ≡ comes the shortest equivalent one.", "The values leave out spin–orbit coupling.", "The remaining notes are on the crystal's structure and ground state.", "r²SCAN can choose the wrong magnetic order, or give one to a crystal that really has none."], "caution": "The crystal's structure or ground state is in some doubt; see the notes after the results.", "values": {"conductivity_W_per_m_K": 18, "conductivity_by_axis_W_per_m_K": {"a": 16, "b": 9.8, "c": 28}, "isotopically_pure_conductivity_W_per_m_K": 18, "conductivity_in_100_nm_grains_W_per_m_K": 10, "conductivity_by_axis_within_one_100_nm_grain_W_per_m_K": {"a": 8.0, "b": 6.1, "c": 17}, "frequency_below_which_heat_is_carried_in_100_nm_grains_cm-1": {"50%": 109, "90%": 253}, "percent_of_heat_by_the_lowest_three_branches_in_100_nm_grains": 53, "lattice_thermal_diffusivity_mm2_per_s": 6.7, "isochoric_heat_capacity_MJ_per_m3_K": 2.69, "heat_carriers": {"median_free_path_nm": 59, "median_speed_km_per_s": 2.9, "median_lifetime_ps": 19, "percent_of_heat_capacity_that_carries_half_the_heat": 1.6}, "heat_carriers_along_the_best_direction": {"median_speed_km_per_s": 2.7, "median_lifetime_ps": 16, "percent_of_heat_capacity_that_carries_half_the_heat": 1.4}, "heat_carriers_along_the_worst_direction": {"median_speed_km_per_s": 2.1, "median_lifetime_ps": 16, "percent_of_heat_capacity_that_carries_half_the_heat": 0.75}, "frequency_below_which_heat_is_carried_cm-1": {"50%": 76, "90%": 192}, "percent_of_heat_by_frequency_cm-1": {"0 to 50": 28, "50 to 100": 35, "100 to 150": 22, "150 to 200": 6, "200 to 250": 3, "250 to 300": 1, "over 300": 5}, "percent_of_heat_by_branch": {"1": 16, "2": 29, "3": 25, "4": 5, "5": 5, "6": 4, "7 to 30": 17}, "modes_that_carry_the_most_heat": [{"branch": 3, "at": "q = (0, 0, 1/13)", "equivalent_wavevectors": 2, "frequency_cm-1": 49, "speed_km_per_s": 5.7, "lifetime_ps": 140, "percent_of_heat": 4.5}, {"branch": 3, "at": "q = (1/7, 0, 1/13)", "equivalent_wavevectors": 4, "frequency_cm-1": 58, "speed_km_per_s": 5.3, "lifetime_ps": 88, "percent_of_heat": 3.6}, {"branch": 1, "at": "q = (1/7, 0, 0)", "equivalent_wavevectors": 2, "frequency_cm-1": 18, "speed_km_per_s": 2.7, "lifetime_ps": 620, "percent_of_heat": 3.4}, {"branch": 2, "at": "q = (0, 0, 1/13)", "equivalent_wavevectors": 2, "frequency_cm-1": 22, "speed_km_per_s": 2.7, "lifetime_ps": 430, "percent_of_heat": 3.0}, {"branch": 2, "at": "q = (1/7, 1/5, 0)", "equivalent_wavevectors": 4, "frequency_cm-1": 29, "speed_km_per_s": 3.1, "lifetime_ps": 160, "percent_of_heat": 2.1}, {"branch": 3, "at": "q = (1/7, 1/5, 1/13)", "equivalent_wavevectors": 8, "frequency_cm-1": 64, "speed_km_per_s": 4.9, "lifetime_ps": 22, "percent_of_heat": 1.3}, {"branch": 3, "at": "q = (1/7, 0, 0)", "equivalent_wavevectors": 2, "frequency_cm-1": 39, "speed_km_per_s": 5.8, "lifetime_ps": 52, "percent_of_heat": 1.3}, {"branch": 3, "at": "q = (0, 1/5, 1/13)", "equivalent_wavevectors": 4, "frequency_cm-1": 53, "speed_km_per_s": 5.1, "lifetime_ps": 32, "percent_of_heat": 1.2}], "heat_capacity_weighted_anharmonic_linewidth_percent_of_frequency": 1.9, "cubic_forces_at_classical_thermal_displacements_percent_of_harmonic": 13, "four_phonon_percent_of_heat_carrying_phonons_scattering": 10, "tunnelling_percent_of_conductivity": 1}, "structure": {"cell": {"a": 7.218, "b": 10.057, "c": 3.171}, "sites": [["Ag", "2a", 0, 0, 0], ["Mg", "2b", 0.5, 0, 0], ["Pt", "4f", 0.25, 0.25, 0.5], ["O", "4j", 0, 0.3477, 0.5], ["O", "8p", 0.2221, 0.1292, 0]], "relaxed_in": "r²SCAN", "starting_structure": "a calculated one, made by putting other elements into a structure from the Materials Project or the Crystallography Open Database and relaxing it with the learned potential PET-OMat"}, "ground_state": {"method": "r²SCAN", "program": "dft", "energy_above_hull_meV_per_atom": 40, "magnetic_order": "antiferromagnetic"}, "notes_on_the_results": {"notes": ["The conductivity would be 16% higher without four-phonon scattering, and 2% lower in the relaxation-time approximation.", "Our own correction for the longest sound waves, which phono3py's mesh samples poorly, gives 12% of the conductivity.", "By the fitted force constants, the lowest optical mode at Γ is 103 cm⁻¹, moving the atoms mostly along c, with 82% of its kinetic energy on Ag and 14% on Pt; and the lowest mode of the waves that double the cell, at the zone-boundary point q = (1, 0, 0) ≡ (0, 1, 0), is 23 cm⁻¹, moving the atoms mostly along c, with 81% of its kinetic energy on Pt and 19% on O (14% on O2). Under 40 cm⁻¹ the fit can be off by tens of cm⁻¹, and can hide a weak instability. A mode can be low because its atoms are heavy, so these shares needn't show which atom is held most loosely.", "A separate calculation of its harmonic spectrum, by frozen waves, found no imaginary mode at its own wavevectors.", "The remaining notes are on the crystal's structure and ground state.", "Without a U, the gap in r²SCAN of a compound with moments on an open d shell can be several times too narrow."]}, "run_times": {"this_property": ["Drawing of randomly displaced supercells: 3 s on 4 vCPUs (AMD EPYC).", "r²SCAN single point, 68 runs (spin-polarised): from 41 s (60 atoms, 24 k-points) to 3.6 min (100 atoms, 36 k-points) on 16 vCPUs, summing to 1.8 h.", "PBEsol+U single point, 4 runs (20 atoms, spin-polarised): from 8 s (3×3×3 k-mesh, light settings) to 15 s (48 k-points) on 4 vCPUs (AMD EPYC), summing to 44 s.", "PBEsol+U single point, 2 runs (20 atoms, spin-polarised): 12 s (192 k-points) and 16 s (6×6×6 k-mesh) on 16 vCPUs (AMD EPYC).", "PBEsol+U search for the lowest filling of the orbitals, 2 runs (20 atoms, 16 k-points, spin-polarised, light settings): 9 to 10 s each on 4 vCPUs (AMD EPYC).", "PBEsol+U relaxation (20 atoms, 75 k-points, spin-polarised, 5 steps): 12 s on 16 vCPUs (AMD EPYC).", "PBEsol+U single point with band energies, 2 runs (20 atoms, 192 k-points, spin-polarised): 11 s (bands at 8 k-points) and 19 s (bands at 102 k-points) on 16 vCPUs (AMD EPYC).", "PBEsol+U DFPT permittivity and Born charges with their ground state (20 atoms, 192 k-points, 8×8×8 k-mesh for the field's response in a reduced basis, spin-polarised): 7.0 min on 32 vCPUs (AMD EPYC).", "phono3py and FourPhonon, phonon Boltzmann transport with three-phonon scattering and randomly sampled four-phonon processes, after a fit of force constants to given forces (10 atoms, 910 three-phonon q-points): 3.8 min on 16 vCPUs (AMD EPYC).", "Together these used 34 vCPU-hours."]}}